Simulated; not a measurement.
{"formula": "Sr3Co(CN)3", "space_group": "P6_3/m", "property": "phonon spectrum", "method": {"name": "harmonic phonons by finite displacements in r²SCAN", "program": "The DFT code for the forces and phonopy 4.13 for the interpolation, with our own scripts for the force constants and sums", "known_error": "In our tests of r²SCAN on insulators without moments, the highest optical frequency at Γ, without any longitudinal shift, was typically 1.3% from the measured one (91 crystals) and the entropy at 298 K 1.2% (62), with nine in ten within about 6 and 4%, but one soft polar mode was 30% too low."}, "notes": ["The force constants are from frozen waves at 4 distinct wavevectors, on a superlattice that is at least 10 Å across.", "The LO–TO splitting is from Born charges and ε∞ found by perturbation theory with r²SCAN.", "The sums over the modes are given whether or not the crystal survives to each temperature, and leave out anharmonicity and thermal expansion.", "An instability between the calculated wavevectors could be missed, as could a weak one to a uniform strain.", "The Debye temperature is that of a Debye spectrum with the same mean frequency, and can lie far from the usual one, which rests on the sound waves.", "Wavevectors q are in the reciprocal axes of the conventional cell.", "The remaining notes are on the crystal's structure and ground state.", "The gap in r²SCAN is typically 20 to 30% too narrow, by our tests."], "caution": "Some of these results are doubtful; see the notes after them.", "values": {"has_imaginary_modes": false, "highest_frequency_cm-1": 1781, "optical_frequencies_at_gamma_cm-1": [59, 59, 69, 86, 86, 86, 88, 88, 101, 101, 102, 102, 110, 112, 143, 146, 147, 147, 148, 159, 159, 177, 206, 206, 210, 210, 211, 247, 247, 247, 258, 258, 264, 424, 428, 533, 533, 536, 536, 551, 553, 582, 582, 583, 583, 620, 620, 632, 632, 633, 633, 1668, 1668, 1702, 1702, 1764, 1780], "frequencies_at_zone_boundary_cm-1": {"M": [40, 50, 52, 55, 73, 75, 82, 84, 85, 90, 94, 97, 114, 118, 123, 124, 133, 139, 139, 143, 144, 146, 152, 169, 176, 184, 207, 209, 227, 244, 248, 250, 251, 257, 259, 264, 425, 427, 533, 533, 536, 537, 554, 555, 581, 583, 587, 589, 620, 620, 630, 631, 632, 633, 1669, 1670, 1711, 1745, 1776, 1777], "A": [66, 66, 66, 66, 75, 75, 85, 85, 85, 85, 115, 115, 137, 137, 137, 137, 146, 146, 150, 150, 150, 150, 159, 159, 199, 199, 203, 203, 203, 203, 262, 262, 262, 262, 281, 281, 426, 426, 532, 532, 532, 532, 551, 551, 583, 583, 583, 583, 633, 633, 633, 633, 637, 637, 1676, 1676, 1676, 1676, 1760, 1760], "L": [69, 69, 74, 74, 78, 78, 90, 90, 110, 110, 120, 120, 129, 129, 137, 137, 139, 139, 141, 141, 155, 155, 170, 170, 178, 178, 208, 208, 213, 213, 263, 263, 267, 267, 272, 272, 426, 426, 532, 532, 532, 532, 553, 553, 582, 582, 585, 585, 631, 631, 632, 632, 636, 636, 1678, 1678, 1689, 1689, 1758, 1758]}, "dispersion_cm-1": {"(ζ, 0, 0)": {"ζ = 0": [0, 0, 0, 59, 59, 69, 86, 86, 86, 88, 88, 101, 101, 102, 102, 110, 112, 143, 146, 147, 147, 148, 159, 175, 177, 206, 210, 210, 211, 247, 247, 247, 258, 258, 264, 265, 424, 428, 533, 533, 536, 536, 551, 553, 582, 582, 583, 590, 620, 620, 632, 633, 633, 633, 1668, 1668, 1702, 1764, 1764, 1780], "ζ = 1/4*": [14, 27, 50, 58, 69, 76, 77, 83, 86, 90, 93, 99, 105, 108, 113, 116, 118, 140, 143, 145, 146, 153, 156, 172, 176, 194, 209, 209, 218, 245, 248, 250, 258, 259, 259, 264, 424, 428, 533, 534, 536, 536, 552, 553, 582, 583, 585, 590, 620, 620, 630, 630, 634, 636, 1668, 1669, 1705, 1755, 1769, 1781], "ζ = 1/2": [40, 50, 52, 55, 73, 75, 82, 84, 85, 90, 94, 97, 114, 118, 123, 124, 133, 139, 139, 143, 144, 146, 152, 169, 176, 184, 207, 209, 227, 244, 248, 250, 251, 257, 259, 264, 425, 427, 533, 533, 536, 537, 554, 555, 581, 583, 587, 589, 620, 620, 630, 631, 632, 633, 1669, 1670, 1711, 1745, 1776, 1777]}, "(ζ, ζ, 0)": {"ζ = 0": [0, 0, 0, 59, 59, 69, 86, 86, 86, 88, 88, 101, 101, 102, 102, 110, 112, 143, 146, 147, 147, 148, 159, 175, 177, 206, 210, 210, 211, 247, 247, 247, 258, 258, 264, 265, 424, 428, 533, 533, 536, 536, 551, 553, 582, 582, 583, 590, 620, 620, 632, 633, 633, 633, 1668, 1668, 1702, 1764, 1764, 1780], "ζ = 1/3*": [51, 51, 61, 61, 62, 64, 84, 84, 84, 92, 105, 105, 109, 109, 118, 133, 137, 137, 137, 143, 143, 156, 156, 159, 174, 174, 206, 222, 235, 235, 244, 250, 250, 258, 258, 264, 426, 426, 532, 535, 535, 536, 556, 556, 580, 586, 586, 588, 620, 620, 629, 629, 630, 636, 1668, 1691, 1691, 1743, 1777, 1777], "ζ = 1/2": [40, 50, 52, 55, 73, 75, 82, 84, 85, 90, 94, 97, 114, 118, 123, 124, 133, 139, 139, 143, 144, 146, 152, 169, 176, 184, 207, 209, 227, 244, 248, 250, 251, 257, 259, 264, 425, 427, 533, 533, 536, 537, 554, 555, 581, 583, 587, 589, 620, 620, 630, 631, 632, 633, 1669, 1670, 1711, 1745, 1776, 1777]}, "(0, 0, ζ)": {"ζ = 0": [0, 0, 0, 59, 59, 69, 86, 86, 86, 88, 88, 101, 101, 102, 102, 110, 112, 146, 147, 147, 148, 159, 159, 162, 177, 206, 206, 210, 210, 211, 247, 247, 258, 258, 264, 308, 424, 428, 533, 533, 536, 536, 551, 553, 582, 582, 583, 583, 620, 632, 632, 633, 633, 635, 1668, 1668, 1702, 1702, 1764, 1780], "ζ = 1/4*": [37, 37, 65, 65, 70, 82, 83, 83, 90, 95, 95, 115, 117, 117, 125, 125, 125, 131, 146, 146, 155, 155, 160, 163, 187, 203, 203, 207, 207, 209, 254, 254, 262, 262, 267, 300, 424, 427, 532, 532, 534, 534, 551, 552, 582, 582, 583, 583, 627, 632, 632, 633, 633, 638, 1668, 1668, 1693, 1693, 1760, 1772], "ζ = 1/2": [66, 66, 66, 66, 75, 75, 85, 85, 85, 85, 115, 115, 137, 137, 137, 137, 146, 146, 150, 150, 150, 150, 159, 159, 199, 199, 203, 203, 203, 203, 262, 262, 262, 262, 281, 281, 426, 426, 532, 532, 532, 532, 551, 551, 583, 583, 583, 583, 633, 633, 633, 633, 637, 637, 1676, 1676, 1676, 1676, 1760, 1760]}}, "density_of_states": {"bin_width_cm-1": 100, "percent_of_modes": [16, 27, 17, 0, 3, 17, 10, 0, 0, 0, 0, 0, 0, 0, 0, 0, 5, 5]}, "mean_frequency_cm-1": 433, "mean_frequency_by_element_cm-1": {"Sr": 119, "Co": 282, "C": 729, "N": 499}, "debye_temperature_of_the_mean_frequency_K": 830, "widest_gap_cm-1": 1028, "branch_groups": [{"branches": 36, "range_cm-1": [0, 308], "kinetic_energy_percent": {"Sr": 50, "N": 31, "Co": 12}}, {"branches": 2, "range_cm-1": [424, 428], "kinetic_energy_percent": {"C": 87, "N": 12}}, {"branches": 4, "range_cm-1": [531, 537], "kinetic_energy_percent": {"C": 84, "N": 16}}, {"branches": 2, "range_cm-1": [550, 556], "kinetic_energy_percent": {"N": 58, "C": 41}}, {"branches": 4, "range_cm-1": [580, 590], "kinetic_energy_percent": {"C": 86, "N": 12}}, {"branches": 6, "range_cm-1": [620, 639], "kinetic_energy_percent": {"C": 44, "N": 29, "Co": 27}}, {"branches": 6, "range_cm-1": [1667, 1781], "kinetic_energy_percent": {"C": 59, "N": 41}}], "zero_point_energy_meV_per_atom": 80.4, "vibrational_free_energy_meV_per_atom": {"50 K": 80, "100 K": 77, "200 K": 64, "298 K": 44, "600 K": -55, "1000 K": -238}, "vibrational_entropy_J_per_K_mol_atoms": {"50 K": 2.6, "100 K": 7.9, "200 K": 16.9, "298 K": 23.7, "600 K": 37.9, "1000 K": 49.5}, "isochoric_heat_capacity_J_per_K_mol_atoms": {"50 K": 5.1, "100 K": 10.3, "200 K": 15.6, "298 K": 18.4, "600 K": 21.9, "1000 K": 23.5}, "isochoric_specific_heat_at_298_K_J_per_g_K": 0.46, "mean_on_site_force_constant_N_per_m": {"Sr": 91, "Co": 457, "C": 558, "N": 422}, "rms_displacement_along_one_axis_at_298_K_Å": null, "rms_displacement_along_one_axis_at_0_K_Å": null, "rms_displacement_by_axis_at_298_K_Å": null}, "structure": {"cell": {"a": 8.68, "c": 5.389}, "sites": [["Sr", "6h", 0.372, 0.0655, 0.25], ["Co", "2c", "1/3", "2/3", 0.25], ["C", "6h", 0.1492, 0.6957, 0.25], ["N", "6h", 0.0236, 0.7248, 0.25]], "relaxed_in": "r²SCAN", "starting_structure": "a calculated one from the Materials Project"}, "ground_state": {"method": "r²SCAN", "program": "dft", "energy_above_hull_meV_per_atom": 0, "magnetic_order": "none"}, "notes_on_the_results": {"notes": ["No mode is imaginary at the wavevectors that were calculated. Between them the interpolation dips to 11i cm⁻¹ in a few modes, which is probably its own error. Calculated directly at q = (1/6, 0, 0), where it gave 9i, the lowest mode is 18 cm⁻¹.", "The optical frequencies at Γ are without the shift of the longitudinal modes, which takes none above the highest.", "The zone's boundary is listed only where a wave doubles the cell. The softest mode there has 78% of its kinetic energy on Sr and 11% on Co, and moves the atoms mostly perpendicular to c. Sr moves furthest.", "The displacements are unsettled and may be far off, and the sums at 50 to 200 K are less sure than the rest, since they rest on the longest waves, which the interpolation makes too soft.", "The dispersion's lines are in the reciprocal axes of the conventional cell, and run from Γ up to the wave that doubles the primitive cell. A point with * is interpolated, which is least sure for the lowest branches, and can make a real mode imaginary. At ζ = 0 the longitudinal modes have their shift for that direction. Here the interpolation may well make the lowest modes too soft."]}, "run_times": {"this_property": ["r²SCAN single point, 2 runs (20 atoms): 19 s (72 k-points) and 52 s (108 k-points) on 4 vCPUs (AMD EPYC).", "r²SCAN single point, 75 runs: from 16 s (20 atoms, 72 k-points) to 3.9 min (120 atoms, 18 k-points) on 16 vCPUs (AMD EPYC), summing to 90 min.", "r²SCAN DFPT permittivity and Born charges with their ground state (20 atoms, 45 k-points, further k-points of its own for the field's response): 19 s on 16 vCPUs (AMD EPYC).", "phonopy, phonon spectrum and thermal properties from given force constants (20 atoms): 4 s on 4 vCPUs (AMD EPYC).", "phonopy, phonon density of states from given force constants (20 atoms): 2 s on 4 vCPUs (AMD EPYC).", "phonopy, phonon dispersion from given force constants (20 atoms): 2 s on 4 vCPUs (AMD EPYC).", "Together these used 24 vCPU-hours."]}}